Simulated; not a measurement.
{"formula": "Ni6ZnGa5", "space_group": "Cmmm", "property": "optical response and colour of a metal", "method": {"name": "r²SCAN", "program": "dft", "known_error": "In our tests on 21 metals, its reflectance near 633 nm missed the measured one by 4 percentage points in the median, but by 19 to 28 in copper, TiN and AuAl₂, and in an earlier test by 38 in VN."}, "notes": ["The spectrum is that of independent particles, without local fields or spin–orbit coupling. The free electrons' damping isn't calculated, but taken as 0.1 eV. The transitions between bands are smeared by 0.1 eV, and their lifetimes, which would smooth peaks and dips, are left out.", "A reflectance is a flat surface's at normal incidence, and the colour is that of its mirror reflection in daylight. They and ε are means over polarisations. The film is free-standing and has that mean ε, and the sunlight is AM1.5G. The sphere is far smaller than the wavelength, and a value for a range is a mean over photon energy.", "The lowest plasmon is taken as the first energy at which ε₁ rises through zero with an ε₂ under 2, or under 5 if that zero is sharp. The strongest peak of energy loss can lie far higher. Over 8 eV ε₁ often grazes zero, so the plasmon can be many eV wide, and another zero could have counted. Its energy hasn't been tested against measurement."], "values": {"unscreened_plasma_energy_of_free_electrons_eV": 6.87, "least_unscreened_plasma_energy_over_polarisations_eV": 6.73, "polarisation_of_plasmon_and_onset": "none, as they are those of the mean ε", "lowest_plasmon_eV": 15.34, "interband_onset_eV": null, "reflectance_percent": {"450 nm": 41, "550 nm": 39, "633 nm": 44, "650 nm": 45}, "permittivity_at_633_nm": {"ε1": -1.3, "ε2": 9.0}, "interband_ε2": {"0.5 eV": 8.3, "0.75 eV": 2.8, "1 eV": 2.8, "1.25 eV": 4.7, "1.5 eV": 6.1, "2 eV": 8.4, "3 eV": 7.5, "5 eV": 7.2}, "plasmonic_quality_−ε1/ε2_at_633_nm": 0.15, "colour_CIELAB": {"L*": 70, "a*": 2, "b*": -1, "C*": 2}, "sunlight_absorbed_by_an_opaque_piece_percent": 38, "daylight_through_a_10_nm_film_percent": 41, "width_of_hyperbolic_range_eV": 0.0, "absorption_of_a_small_sphere_in_water_um2_per_um3": {"400 to 700 nm": 24, "700 to 1350 nm": 8.9}, "mean_interband_ε2_from_800_to_2500_nm": 4.2}, "structure": {"cell": {"a": 4.067, "b": 12.216, "c": 5.732}, "sites": [["Ni", "4k", 0, 0, 0.2571], ["Ni", "8n", 0, 0.3302, 0.2499], ["Zn", "2b", 0.5, 0, 0], ["Ga", "2c", 0.5, 0, 0.5], ["Ga", "4i", 0, 0.1626, 0], ["Ga", "4j", 0, 0.1664, 0.5]], "relaxed_in": "r²SCAN", "starting_structure": "a calculated one from the Alexandria database"}, "ground_state": {"method": "r²SCAN", "program": "dft", "energy_above_hull_meV_per_atom": 29, "magnetic_order": "none"}, "notes_on_the_results": {"notes": ["The free electrons' plasma energy is 6.87 eV (7.0 along a, 6.7 along b and 6.9 along c). The mean ε₁ first rises through zero at 2.10 eV, but with an ε₂ of 9.2 that is too damped to count as a plasmon. The lowest zero that is sharp, or has little loss, is the plasmon at 15.34 eV.", "Up to 8 eV, the mean ε₂ of the transitions between bands has local peaks of 11 at 2.5 eV, 18 at 4.4 eV and 14 at 6.1 eV. It is already over 1 at 0.3 eV, the lowest energy that is looked at, so no onset is given. A clear window, in which it stays under 1 just above the plasmon, is looked for only where the plasmon lies under 5 eV.", "Between 0.5 and 5 eV, a small sphere of it in water absorbs with its most prominent peak at 4.88 eV, where its cross-section for each volume is 53 μm² per μm³ and ε is 0.15 + 8.1i for the polarisation that absorbs most. The sphere's plasmon needs ε₁ near −3.5 and a small ε₂.", "From 2.64 eV to 2.84 eV, ε₁ is negative for one polarisation and positive for another, and that is the widest of several such stretches. But to count as hyperbolic it has to be larger in size than ε₂ in both, and no such range is 0.05 eV wide. Within that stretch it comes nearest at 2.76 eV, where ε is −0.05 + 9.6i along a, −0.16 + 9.4i along b and 0.40 + 9.6i along c."]}, "run_times": {"this_property": ["r²SCAN single point with independent-particle optics (12 atoms, 432 k-points, 216-point k-mesh for the optics, 172 bands, k·p interpolation between the k-points): 4.3 min on 4 vCPUs (AMD EPYC)."]}}